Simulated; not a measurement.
{"formula": "Li2SrCu2As2", "space_group": "R-3m", "property": "relaxed structure and formation energy", "method": {"name": "r²SCAN", "program": "dft", "known_error": "On compounds other than oxides and halides in our tests, it missed measured formation enthalpies by 0.06 eV per atom and volumes by 1.6% on average. Its competing phases and elements may have used any of our builds. Put on one zero, their energies agreed within 0.13 meV per atom in nine of ten, but about one magnetic run in fifty ended in another state."}, "notes": ["A learned potential took the relaxation's first steps, and DFT finished it. No distortion of lower symmetry was looked for, except any that an order of spins or orbitals brings, so the crystal may be unstable against one.", "The hull is built from a list of measured and predicted phases of these elements, in the same method. Most of those were relaxed by a learned potential and then loosely by DFT, which in a few left the potential's cell as it was.", "In our tests the cohesive energies of 22 transition metals missed by 0.4 eV per atom on average, and a compound carries its elements' errors in proportion.", "The states at the Fermi level are averaged over about 0.1 eV.", "Our list of phases has no other structure of this formula, so none was compared."], "structure": {"cell": {"a": 4.196, "c": 24.507}, "sites": [["Li", "6c", 0, 0, 0.1382], ["Sr", "3a", 0, 0, 0], ["Cu", "6c", 0, 0, 0.4279], ["As", "6c", 0, 0, 0.2461]], "relaxed_in": "r²SCAN", "before_relaxation": {"source": "a guess, made by putting other elements into another crystal's structure, and relaxing or resizing it with learned potentials", "space_group": "R-3m", "cell": {"a": 4.19, "c": 24.653}, "sites": [["Li", "6c", 0, 0, 0.1381], ["Sr", "3a", 0, 0, 0], ["Cu", "6c", 0, 0, 0.4256], ["As", "6c", 0, 0, 0.2459]]}}, "values": {"formation_energy_eV_per_atom": -0.756, "energy_above_hull_meV_per_atom": 0, "cohesive_energy_eV_per_atom": 3.4, "band_gap_eV": 0.0, "states_at_fermi_level_per_eV_per_atom": 0.11, "unenhanced_sommerfeld_coefficient_mJ_per_K2_per_mol_of_atoms": 0.25, "density_g_per_cm3": 5.04, "volume_Å3_per_atom": 17.79, "magnetic_order": "none", "dimensions_of_bonding": 3, "is_polar": false, "nearest_neighbours_Å": {"Cu–As": 2.43, "Li–As": 2.65, "Sr–As": 3.23}, "neighbours": {"Li": "4 As (1 at 2.65 and 3 at 2.73 Å) and 3 Cu at 2.65 Å [LiAs₄ tetrahedron, angles 101 to 117°]", "Sr": "6 As at 3.23 Å [SrAs₆ octahedron, angles 81 to 99°]", "Cu": "3 As at 2.43 Å and 3 Li at 2.65 Å", "As": "3 Cu at 2.43 Å, 4 Li (1 at 2.65 and 3 at 2.73 Å) and 3 Sr at 3.23 Å"}, "shortest_distances_of_other_pairs_Å": {"Li–Li": 2.8, "Sr–Cu": 3.35, "Li–Sr": 3.39, "Cu–Cu": 3.53}, "lowest_mixture_of_other_formulas": [{"formula": "Li2CuAs", "space_group": "P6_3/mmc", "share_of_atoms": 0.571, "formation_energy_eV_per_atom": -0.59, "structure_is_from": "the Materials Project"}, {"formula": "SrCuAs", "space_group": "P6_3/mmc", "share_of_atoms": 0.429, "formation_energy_eV_per_atom": -0.944, "structure_is_from": "the Materials Project"}], "energy_above_that_mixture_meV_per_atom": -14}, "notes_on_the_results": {"notes": ["Through its 4 As, Li shares a face with 1 Sr, edges with 3 Li and 3 Cu, and corners with 6 Li (Li–As–Li 101°), 9 Sr and 6 Cu. Through its 6 As, Sr shares faces with 2 Li, edges with 6 Sr and 6 Cu, and corners with 18 Li and 6 Cu. Through its 3 As, Cu shares edges with 3 Li and 3 Sr, and corners with 6 Li, 3 Sr and 6 Cu (Cu–As–Cu 119°).", "The formation energy is relative to bcc Li, fcc Sr (ferromagnetic in r²SCAN, unlike the real metal; the moments lower that metal by about 8 meV per Sr atom), fcc Cu and black As (not its usual form).", "The relaxed crystal is itself among the listed phases, one built by analogy with a form of Li₂SrCu₂P₂.", "No moments survive from a start with parallel spins.", "It has no gap, as the valence and conduction bands overlap, by at least 0.30 eV."]}, "run_times": {"relaxation_and_ground_state": ["The learned potential PET-MAD, first guess at the structure, which DFT may not use (7 atoms): 12 s on 4 vCPUs (AMD EPYC).", "r²SCAN single point, 4 runs (7 atoms): from 5 s (100 k-points, spin-polarised) to 12 s (338 k-points, spin-polarised, light settings) on 4 vCPUs (AMD EPYC), summing to 36 s.", "r²SCAN relaxation (7 atoms, 392 k-points, 6 steps): 10 s on 4 vCPUs (AMD EPYC).", "r²SCAN single point with band energies, 2 runs (7 atoms, 432 k-points): 9 s (bands at 24 k-points) and 13 s (bands at 213 k-points) on 4 vCPUs (AMD EPYC).", "r²SCAN single point with band energies (7 atoms, 432 k-points, bands at 610 k-points): 10 s on 16 vCPUs (AMD EPYC).", "Together these used 8.0 vCPU-minutes."]}}